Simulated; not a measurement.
{"reaction": "[InI3]2 → 2 InI3", "what": "Splitting the dimer of indium triiodide, in the gas", "about": "Each species is calculated as one uncharged molecule in vacuum, in its lowest form found, whatever its form in a real solid, liquid or vapour. Molecules are chosen to fill series, and some have never been made.", "series": ["Splitting the dimer of MI3, in the gas", "Splitting the dimer of InZ3, in the gas"], "method": {"program": "The DFT code, in Gaussian basis sets, with all electrons and scalar relativity (X2C).", "structures": "Shapes, conformers and spins were searched with the learned potential OrbMol-v2. The lowest few of each spin were then relaxed in PBE0-D3(BJ), which also gave the harmonic vibrations. That used x2c-TZVPPall on C and H, and the energies' basis on other atoms.", "energies": "Single points on those structures, each with a search for lower electronic states, in x2c-TZVPPall (quadruple zeta from K on) with added diffuse functions, and with no counterpoise correction. Open shells are unrestricted, and so is a singlet where that lowers it. Each species has the spin that is lowest in ωB97M-V, which is the main method. ωB97M(2) is a double hybrid.", "CCSD(T)": "On restricted Hartree–Fock orbitals, in x2c-TZVPPall, plus MP2's change on going to x2c-QZVPPall with added diffuse functions. Hf to Hg instead have cc-pwCVTZ-PP and cc-pwCVQZ-PP, with core potentials. The valence is correlated, with any shells just under it, and the rest is frozen. It isn't extrapolated to a complete basis.", "thermal_terms": "An ideal gas at 1 bar, of rigid rotors with PBE0-D3(BJ)'s unscaled harmonic vibrations. The entropy of modes under about 100 cm⁻¹ is damped by Grimme's formula. Only one conformer counts, so entropies and free energies of floppy molecules are rough. All the methods share these terms, and the spin–orbit shift.", "charges_and_bond_orders": "Intrinsic charges and spin populations come from the DFT code's own form of intrinsic atomic orbitals, and bond orders are Wiberg–Mayer indices in similar orbitals.", "spin_orbit_coupling": "Its shift is that of self-consistent two-component PBE0, in a triple-zeta basis with spin–orbit core potentials on heavy atoms. A light degenerate radical has its first-order lowering instead, and a free F, Cl or Br atom has its hydride's shift plus that lowering (an atom's from the DFT code's built-in PBE atom)."}, "check_against_measurements": "On 20 measured enthalpies of splitting dimers (halides of Li, Na, K, Al, Ga, In, Sn and Fe, and Al2Me6), ωB97M-V is off by a mean of 5 kJ/mol (3.1%), and passes the marks that were set beforehand. Its changes between like molecules are 14% off, and 28 of the 28 clear ones have the right sign. The other methods' mean errors are PBE0-D3(BJ) 3.7%, r²SCAN-D4 3.7%, ωB97M(2) 2.9%, CCSD(T) 1.5% on 12. CCSD(T)'s leaves out 2 cases with a free Cu atom or opposed spins, withheld by a rule made after this check showed that such values can be far off.", "check_of_the_search": "Of 139 random reactions that were searched again, with 2.5 times the effort and other random starts, 0 of 263 species and 2 of 32 saddles came out over 4 kJ/mol lower. The largest fall in a barrier was 41 kJ/mol (13%). The reaction enthalpies moved by a mean of 0.1 kJ/mol (0.04%). That leaves out 1 whose repeat hadn't ended.", "products_less_reactants": {"enthalpy_at_298_K_kJ_per_mol": {"ωB97M-V": 97.8, "PBE0-D3(BJ)": 101.6, "r²SCAN-D4": 92.8, "ωB97M(2)": 100.5, "CCSD(T)": 99.2}, "agreement": "The 5 values agree on its sign. They span 9 kJ/mol, or 9% of ωB97M-V's.", "its_parts_kJ_per_mol": {"ωB97M-V electronic energy": 104.7, "spin–orbit shift": -2.0, "PBE0-D3(BJ) zero-point energy": -1.4, "heating to 298 K": -3.6}, "PBE0-D3(BJ)_entropy_at_298_K_J_per_mol_K": 176, "ωB97M-V_Gibbs_energy_at_1_bar_kJ_per_mol": {"298 K": 45, "500 K": 6, "700 K": -34}, "D3(BJ)_dispersion's_part_of_PBE0's_value_kJ_per_mol": 30.9}, "ceilings_on_the_rate": {"method": "A rough ceiling, as no path was searched: the equilibrium constant, times the rate at which the two products would rejoin if every collision of hard spheres 5 Å across did so, and at most kT/h. A barrier to rejoining, a change of spin or the need to line up makes the real rate lower, perhaps by powers of ten. It's the forward rate alone, in the high-pressure limit, so a small molecule at a reactor's pressure can be far slower, and a surface far faster. The rates aren't checked against measurements, and an error of 10 kJ/mol changes one 8-fold at 300 °C. The methods share their entropies, whose error can be tenfold too, and isn't in the spread.", "200 °C": {"log10_of_the_rate_per_s": {"ωB97M-V": 7.9, "PBE0-D3(BJ)": 7.4, "r²SCAN-D4": 8.4, "ωB97M(2)": 7.6, "CCSD(T)": 7.7}, "spread_across_methods_in_powers_of_ten": 1.0, "in_ωB97M-V": {"set_by": "the products' parting", "ΔH_kJ_per_mol": 95, "log10_of_the_prefactor_of_exp(−ΔH/RT)_per_s": 18.3}}, "300 °C": {"log10_of_the_rate_per_s": {"ωB97M-V": 9.8, "PBE0-D3(BJ)": 9.5, "r²SCAN-D4": 10.3, "ωB97M(2)": 9.6, "CCSD(T)": 9.7}, "spread_across_methods_in_powers_of_ten": 0.8, "in_ωB97M-V": {"set_by": "the products' parting", "ΔH_kJ_per_mol": 93, "log10_of_the_prefactor_of_exp(−ΔH/RT)_per_s": 18.3}}, "400 °C": {"log10_of_the_rate_per_s": {"ωB97M-V": 11.2, "PBE0-D3(BJ)": 10.9, "r²SCAN-D4": 11.6, "ωB97M(2)": 11.0, "CCSD(T)": 11.1}, "spread_across_methods_in_powers_of_ten": 0.7, "in_ωB97M-V": {"set_by": "the products' parting", "ΔH_kJ_per_mol": 92, "log10_of_the_prefactor_of_exp(−ΔH/RT)_per_s": 18.3}}}, "species": [{"species": "[InI3]2", "name": "indium triiodide dimer", "formula": "I6In2", "spin": "singlet", "starts_relaxed": {"by the learned potential": 40, "by DFT, until clearly higher": 4}, "in_PBE0-D3(BJ)": {"bonds_to_the_centre": [{"ligand": "I", "count": 2, "binds": "bridging", "distances_Å": {"In–I": [2.854, 2.856]}, "sum_of_those_bonds'_orders": 1.22, "ligand's_intrinsic_charge_e": -0.05}, {"ligand": "I", "count": 4, "distances_Å": {"In–I": 2.646}, "bond_order": 1.02, "relaxed_force_constant_N_per_m": 152, "ligand's_intrinsic_charge_e": -0.17}], "angles_degrees": {"I–In–I": [93, 108, 109, 125]}, "distance_between_the_centres_Å": 3.814, "bond_order_between_the_centres": 0.04, "centre's_charge_e": {"intrinsic": 0.38, "Bader": 1.16}, "dipole_moment_D": 0.63, "highest_filled_level_eV": -7.77, "orbital_gap_eV": 4.54, "zero_point_energy_kJ_per_mol": 10.6, "entropy_at_298_K_J_per_mol_K": 593, "strongest_harmonic_infrared_bands_[cm⁻¹,km/mol]": [[123, 22], [159, 21], [178, 66], [192, 2], [235, 59]], "atoms_Å": "In 0.000 0.000 0.000; I -1.357 -0.216 2.501; I 1.441 -2.192 -0.344; I -1.652 1.030 -1.791; In 0.979 1.068 3.529; I 0.244 3.101 5.054; I 2.708 -0.809 4.224; I 1.733 2.057 0.958"}}, {"species": "InI3", "name": "indium triiodide", "formula": "I3In", "spin": "singlet", "starts_relaxed": {"by the learned potential": 16, "by DFT, until clearly higher": 3}, "in_PBE0-D3(BJ)": {"bonds_to_the_centre": [{"ligand": "I", "count": 3, "distances_Å": {"In–I": 2.639}, "bond_order": 1.05, "relaxed_force_constant_N_per_m": 155, "ligand's_intrinsic_charge_e": -0.16}], "angles_degrees": {"I–In–I": [120]}, "centre's_charge_e": {"intrinsic": 0.48, "Bader": 1.14}, "dipole_moment_D": 0.01, "highest_filled_level_eV": -7.87, "orbital_gap_eV": 4.87, "zero_point_energy_kJ_per_mol": 4.6, "entropy_at_298_K_J_per_mol_K": 384, "strongest_harmonic_infrared_bands_[cm⁻¹,km/mol]": [[230, 76]], "atoms_Å": "In 0.000 0.000 0.000; I -2.512 -0.809 -0.041; I 1.373 -0.071 2.253; I 1.137 0.887 -2.210"}}], "notes_on_the_results": {"remarks": ["The dimer is bridged by 2 I."]}, "run_times": ["search over shapes, conformers and spins, with the learned potential OrbMol-v2, 2 runs (4 to 8 atoms): 17 to 79 s each on 4 vCPUs (AMD EPYC).", "PBE0-D3(BJ) relaxations and vibrations, in the DFT code (8 atoms): 1,564 s on 16 vCPUs (AMD EPYC).", "single points in four functionals, with PBE0's charges and bond orders, in the DFT code (8 atoms): 175 s on 16 vCPUs (AMD EPYC).", "PBE0-D3(BJ) relaxations and vibrations, in the DFT code (4 atoms): 679 s on 4 vCPUs (AMD EPYC).", "single points in four functionals, with PBE0's charges and bond orders, in the DFT code (4 atoms): 177 s on 4 vCPUs (AMD EPYC).", "PBE0 single points without and with spin–orbit coupling, in the DFT code (8 atoms): 37 s on 8 vCPUs (AMD EPYC).", "CCSD(T) in a triple-zeta basis, and MP2 in a quadruple-zeta one, in the DFT code (8 atoms): 33 s on one H200.", "PBE0 single points without and with spin–orbit coupling, in the DFT code (4 atoms): 10 s on 4 vCPUs (AMD EPYC).", "CCSD(T) in a triple-zeta basis, and MP2 in a quadruple-zeta one, in the DFT code (4 atoms): 39 s on 16 vCPUs (AMD EPYC)."]}